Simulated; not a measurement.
{"reaction": "TiBr3 → TiBr2 + Br", "what": "Loss of Br from titanium tribromide as a radical, in the gas", "about": "Each species is calculated as one uncharged molecule in vacuum, in its lowest form found, whatever its form in a real solid, liquid or vapour. Molecules are chosen to fill series, and some have never been made.", "series": ["Loss of Br from MBr3 as a radical, in the gas", "Loss of X from TiX3 as a radical, in the gas", "Loss of Br from TiBrₙ as a radical, in the gas"], "method": {"program": "The DFT code, in Gaussian basis sets, with all electrons and scalar relativity (X2C).", "structures": "Shapes, conformers and spins were searched with the learned potential OrbMol-v2. The lowest few of each spin were then relaxed in PBE0-D3(BJ), which also gave the harmonic vibrations. That used x2c-TZVPPall on C and H, and the energies' basis on other atoms.", "energies": "Single points on those structures, each with a search for lower electronic states, in x2c-TZVPPall (quadruple zeta from K on) with added diffuse functions, and with no counterpoise correction. Open shells are unrestricted, and so is a singlet where that lowers it. Each species has the spin that is lowest in ωB97M-V, which is the main method. ωB97M(2) is a double hybrid. Its second-order term can fail badly for a partly filled d shell, above all in the first row.", "CCSD(T)": "On restricted Hartree–Fock orbitals, in x2c-TZVPPall, plus MP2's change on going to x2c-QZVPPall with added diffuse functions. Hf to Hg instead have cc-pwCVTZ-PP and cc-pwCVQZ-PP, with core potentials. The valence is correlated, with any shells just under it, and the rest is frozen. It isn't extrapolated to a complete basis.", "thermal_terms": "An ideal gas at 1 bar, of rigid rotors with PBE0-D3(BJ)'s unscaled harmonic vibrations. The entropy of modes under about 100 cm⁻¹ is damped by Grimme's formula. Only one conformer counts, so entropies and free energies of floppy molecules are rough. All the methods share these terms, and the spin–orbit shift.", "charges_and_bond_orders": "Intrinsic charges and spin populations come from the DFT code's own form of intrinsic atomic orbitals, and bond orders are Wiberg–Mayer indices in similar orbitals.", "spin_orbit_coupling": "Only degenerate radicals' first-order lowering is counted, from their PBE0 orbitals, or for a free atom from the DFT code's built-in PBE atom."}, "check_against_measurements": "On 30 measured transition metals' bond enthalpies (nearly all to F, Cl or methyl, and none of them to Zr or Hf), ωB97M-V is off by a mean of 18 kJ/mol (4.8%), and passes the marks that were set beforehand. Its changes between like molecules are 23% off, and 47 of the 49 clear ones have the right sign. The other methods' mean errors are PBE0-D3(BJ) 3.7%, r²SCAN-D4 6.2%, ωB97M(2) 5.3%, CCSD(T) 3.8% on 25. CCSD(T)'s leaves out 1 case with a free Cu atom or opposed spins, withheld by a rule made after this check showed that such values can be far off.", "check_of_the_search": "Of 139 random reactions that were searched again, with 2.5 times the effort and other random starts, 0 of 263 species and 2 of 32 saddles came out over 4 kJ/mol lower. The largest fall in a barrier was 41 kJ/mol (13%). The reaction enthalpies moved by a mean of 0.1 kJ/mol (0.04%). That leaves out 1 whose repeat hadn't ended.", "doubts": ["Some of these results are doubtful; see the notes after them."], "products_less_reactants": {"enthalpy_at_298_K_kJ_per_mol": {"ωB97M-V": 342.2, "PBE0-D3(BJ)": 362.9, "r²SCAN-D4": 386.3, "ωB97M(2)": 366.2, "CCSD(T)": 370.9}, "agreement": "The 5 values agree on its sign. They span 44 kJ/mol, or 13% of ωB97M-V's.", "its_parts_kJ_per_mol": {"ωB97M-V electronic energy": 359.0, "spin–orbit shift": -16.8, "PBE0-D3(BJ) zero-point energy": -3.5, "heating to 298 K": 3.5}, "PBE0-D3(BJ)_entropy_at_298_K_J_per_mol_K": 133, "ωB97M-V_Gibbs_energy_at_1_bar_kJ_per_mol": {"298 K": 303, "500 K": 275, "700 K": 248}, "D3(BJ)_dispersion's_part_of_PBE0's_value_kJ_per_mol": 8.3}, "the_broken_bond_in_PBE0-D3(BJ)": {"ligand": "Br", "distances_Å": {"Ti–Br": 2.337}, "bond_order": 1.02, "relaxed_force_constant_N_per_m": 209, "ligand's_intrinsic_charge_e": -0.37, "ligand's_Bader_charge_e": -0.57, "electronic_energy_to_part_the_unrelaxed_fragments_kJ_per_mol": 396, "their_relaxation_afterwards_kJ_per_mol": {"the rest": -17, "the ligand": 0}}, "ceilings_on_the_rate": {"method": "A rough ceiling, as no path was searched: the equilibrium constant, times the rate at which the two products would rejoin if every collision of hard spheres 5 Å across did so, and at most kT/h. A barrier to rejoining, a change of spin or the need to line up makes the real rate lower, perhaps by powers of ten. It's the forward rate alone, in the high-pressure limit, so a small molecule at a reactor's pressure can be far slower, and a surface far faster. The rates aren't checked against measurements, and an error of 10 kJ/mol changes one 8-fold at 300 °C. The methods share their entropies, whose error can be tenfold too, and isn't in the spread.", "200 °C": {"log10_of_the_rate_per_s": {"ωB97M-V": -21.1, "PBE0-D3(BJ)": -23.4, "r²SCAN-D4": -26.0, "ωB97M(2)": -23.7, "CCSD(T)": -24.3}, "spread_across_methods_in_powers_of_ten": 4.9, "in_ωB97M-V": {"set_by": "the products' parting", "ΔH_kJ_per_mol": 343, "log10_of_the_prefactor_of_exp(−ΔH/RT)_per_s": 16.7}}, "300 °C": {"log10_of_the_rate_per_s": {"ωB97M-V": -14.5, "PBE0-D3(BJ)": -16.4, "r²SCAN-D4": -18.5, "ωB97M(2)": -16.7, "CCSD(T)": -17.1}, "spread_across_methods_in_powers_of_ten": 4.0, "in_ωB97M-V": {"set_by": "the products' parting", "ΔH_kJ_per_mol": 343, "log10_of_the_prefactor_of_exp(−ΔH/RT)_per_s": 16.7}}, "400 °C": {"log10_of_the_rate_per_s": {"ωB97M-V": -9.9, "PBE0-D3(BJ)": -11.5, "r²SCAN-D4": -13.3, "ωB97M(2)": -11.7, "CCSD(T)": -12.1}, "spread_across_methods_in_powers_of_ten": 3.4, "in_ωB97M-V": {"set_by": "the products' parting", "ΔH_kJ_per_mol": 343, "log10_of_the_prefactor_of_exp(−ΔH/RT)_per_s": 16.7}}}, "species": [{"species": "TiBr3", "name": "titanium tribromide", "formula": "Br3Ti", "spin": "doublet", "⟨S²⟩_in_ωB97M-V": 0.754, "starts_relaxed": {"by the learned potential": 16, "by DFT, until clearly higher": 5}, "in_PBE0-D3(BJ)": {"bonds_to_the_centre": [{"ligand": "Br", "count": 3, "distances_Å": {"Ti–Br": 2.337}, "bond_order": 1.02, "relaxed_force_constant_N_per_m": 209, "ligand's_intrinsic_charge_e": -0.37}], "angles_degrees": {"Br–Ti–Br": [120]}, "centre's_charge_e": {"intrinsic": 1.1, "Bader": 1.71}, "centre's_intrinsic_spin_population": 1.11, "dipole_moment_D": 0.0, "highest_filled_level_eV": -7.65, "orbital_gap_eV": 4.44, "zero_point_energy_kJ_per_mol": 7.3, "entropy_at_298_K_J_per_mol_K": 362, "strongest_harmonic_infrared_bands_[cm⁻¹,km/mol]": [[400, 230]], "atoms_Å": "Ti 0.000 0.000 0.000; Br 1.123 -1.369 -1.525; Br 0.031 2.321 -0.271; Br -1.153 -0.951 1.796"}}, {"species": "TiBr2", "name": "titanium dibromide", "formula": "Br2Ti", "spin": "triplet", "⟨S²⟩_in_ωB97M-V": 2.004, "spins_tried": ["singlet", "triplet"], "electronic_energies_of_other_low_spins_over_this_one_kJ_per_mol": {"broken-symmetry singlet (a mixture of spins, with ⟨S²⟩ = 1.00 in ωB97M-V)": {"ωB97M-V": 34.7, "PBE0-D3(BJ)": 40.1, "r²SCAN-D4": 45.2, "ωB97M(2)": 39.9}}, "starts_relaxed": {"by the learned potential": 18, "by DFT, until clearly higher": 6}, "in_PBE0-D3(BJ)": {"bonds_to_the_centre": [{"ligand": "Br", "count": 2, "distances_Å": {"Ti–Br": 2.381}, "bond_order": 0.85, "relaxed_force_constant_N_per_m": 181, "ligand's_intrinsic_charge_e": -0.5}], "angles_degrees": {"Br–Ti–Br": [180]}, "centre's_charge_e": {"intrinsic": 0.99, "Bader": 1.36}, "centre's_intrinsic_spin_population": 2.09, "dipole_moment_D": 0.0, "highest_filled_level_eV": -6.57, "orbital_gap_eV": 3.66, "zero_point_energy_kJ_per_mol": 3.8, "entropy_at_298_K_J_per_mol_K": 319, "strongest_harmonic_infrared_bands_[cm⁻¹,km/mol]": [[395, 161]], "atoms_Å": "Ti 0.000 0.000 0.000; Br -1.978 0.542 1.210; Br 1.977 -0.544 -1.210"}}, {"species": "Br", "name": "bromine atom", "formula": "Br", "smiles": "[Br]", "spin": "doublet", "⟨S²⟩_in_ωB97M-V": 0.752}], "notes_on_the_results": {"doubts": ["ωB97M-V's reaction energy is 29 kJ/mol below CCSD(T)'s 388 (both electronic), so the main value is unsure."]}, "run_times": ["search over shapes, conformers and spins, with the learned potential OrbMol-v2, 2 runs (3 to 4 atoms): 9 to 17 s each on 4 vCPUs (AMD EPYC).", "PBE0-D3(BJ) relaxations and vibrations, in the DFT code, 3 runs (1 to 4 atoms): 7 to 1,743 s each on 4 vCPUs (AMD EPYC, Intel Xeon).", "single points in four functionals, with PBE0's charges and bond orders, in the DFT code, 4 runs (1 to 4 atoms): 12 to 292 s each on 4 vCPUs (AMD EPYC, Intel Xeon).", "CCSD(T) in a triple-zeta basis, and MP2 in a quadruple-zeta one, in the DFT code (4 atoms): 447 s on 16 vCPUs (AMD EPYC).", "CCSD(T) in a triple-zeta basis, and MP2 in a quadruple-zeta one, in the DFT code (3 atoms): 114 s on 8 vCPUs (AMD EPYC).", "CCSD(T) in a triple-zeta basis, and MP2 in a quadruple-zeta one, in the DFT code (1 atoms): 4 s on 4 vCPUs (AMD EPYC).", "PBE0-D3(BJ) single points of the two unrelaxed fragments, in the DFT code (3 atoms): 27 s on 4 vCPUs (AMD EPYC)."]}